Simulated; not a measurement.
{"formula": "AgMg2InSe4", "space_group": "I-42m", "property": "infrared spectrum", "method": {"name": "r²SCAN+rVV10, from the harmonic vibrations at Γ and the Born charges, with the response to a field in r²SCAN", "program": "dft", "known_error": "In our tests of r²SCAN on 200 measured infrared and Raman lines of 41 crystals, half of the frequencies were within 1.6% and nine in ten within 7%, soft ones worst, but no intensity was compared with a measurement."}, "notes": ["By symmetry, the optical modes are 2A1 + 2B1, seen in Raman spectra alone; 4B2 + 6E, seen in both Raman and infrared spectra; and A2, seen in neither.", "The lines are at their harmonic, transverse frequencies. Stability away from Γ wasn't calculated. Only some are described one by one, mostly the strongest. Intensities are areas, averaged over directions and for a mole of the formula as it's written. A relative one has the largest as 100. Brackets give the direction of the field that is absorbed. Only the main shares of the kinetic energy are given. A line with no motion named may still stretch bonds.", "The remaining notes are on the crystal's structure and ground state.", "r²SCAN+rVV10 puts Cu's and Ag's filled d levels too high, so such a compound's gap is typically 0.6 to 1.1 eV too narrow, and can close."], "caution": "Some of these results are doubtful; see the notes after them.", "values": {"infrared_active_lines": 10, "strongest_line_cm-1": 282, "its_intensity_km_per_mol": 432, "total_intensity_km_per_mol": 1692, "highest_polar_longitudinal_frequency_cm-1": 317, "lines": [{"frequency_cm-1": 44, "symmetry": "E (⊥ c)", "relative_intensity": 0, "raman_active": true, "kinetic_energy": "Se 45%, Ag 44%"}, {"frequency_cm-1": 141, "symmetry": "B2 (∥ c)", "relative_intensity": 19, "raman_active": true, "kinetic_energy": "Se 54%, Ag 28%, In 17%"}, {"frequency_cm-1": 142, "symmetry": "E (⊥ c)", "relative_intensity": 13, "raman_active": true, "kinetic_energy": "Se 63%, Ag 32%"}, {"frequency_cm-1": 206, "symmetry": "E (⊥ c)", "relative_intensity": 68, "raman_active": true, "kinetic_energy": "Se 58%, In 41%", "motion": "stretches In–Se"}, {"frequency_cm-1": 215, "symmetry": "B2 (∥ c)", "relative_intensity": 18, "raman_active": true, "kinetic_energy": "Se 62%, In 37%", "motion": "stretches In–Se"}, {"frequency_cm-1": 281, "symmetry": "E (⊥ c)", "relative_intensity": 89, "raman_active": true, "kinetic_energy": "Mg 80%, Se 20%", "motion": "stretches Mg–Se"}, {"frequency_cm-1": 282, "symmetry": "B2 (∥ c)", "relative_intensity": 100, "raman_active": true, "kinetic_energy": "Mg 90%", "motion": "stretches Mg–Se"}, {"frequency_cm-1": 285, "symmetry": "E (⊥ c)", "relative_intensity": 84, "raman_active": true, "kinetic_energy": "Mg 85%", "motion": "stretches Mg–Se"}], "all_absorbing_lines_cm-1": [44, 50, 81, 141, 142, 206, 215, 281, 282, 285], "their_relative_intensities": [0, 0, 0, 19, 13, 68, 18, 89, 100, 84]}, "structure": {"cell": {"a": 6.045, "c": 11.727}, "sites": [["Ag", "2a", 0, 0, 0], ["Mg", "4d", 0, 0.5, 0.25], ["In", "2b", 0, 0, 0.5], ["Se", "8i", 0.2457, 0.2457, 0.3709]], "relaxed_in": "r²SCAN+rVV10", "starting_structure": "a calculated one from the Alexandria database"}, "ground_state": {"method": "r²SCAN+rVV10", "program": "dft", "energy_above_hull_meV_per_atom": 17, "magnetic_order": "none"}, "notes_on_the_results": {"notes": ["The second strongest line, at 281 cm⁻¹, is 89% as strong as the strongest, so a small error could make them change places.", "The Born charges, as means over directions and each element's atoms, are 1.10 for Ag, 1.93 for Mg, 2.72 for In and −1.92 for Se."]}, "run_times": {"this_property": ["r²SCAN+rVV10 finite-difference Γ-point phonons with their ground state (8 atoms, 75 k-points): 2.7 min on 16 vCPUs (Intel Xeon).", "r²SCAN DFPT permittivity and Born charges with their ground state (8 atoms, 75 k-points, 192-point k-mesh for the field's response in a reduced basis): 6.2 min on 4 vCPUs (AMD EPYC).", "Together these used 68 vCPU-minutes."]}}